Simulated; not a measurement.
{"formula": "NaAsF6", "space_group": "Fm-3m", "property": "spin–orbit splittings at the band edges", "method": {"name": "r²SCAN with spin–orbit coupling", "program": "dft", "known_error": "In our tests on 11 semiconductors with no atom heavier than tellurium, r²SCAN's split-off energies were typically 5% under the measured ones (in Carrier and Wei, arXiv:cond-mat/0403409), while its gaps are usually too narrow, and its spin splittings have had only one test against measurement (Sakano et al., arXiv:1205.3005)."}, "notes": ["The bands, and so the gap, were made self-consistent with spin–orbit coupling, with no atom moved.", "The crystal has an inversion, which with time reversal keeps every level twofold, so no band's spins are split.", "The remaining notes are on the crystal's structure and ground state.", "A real form can lie above another if it is made at high pressure or temperature. DFT can also misrank two forms, as r²SCAN puts rutile above anatase, and hcp Co above bcc.", "The gap of a halide in r²SCAN is typically 25 to 35% too narrow, by our tests."], "caution": "The crystal's structure or ground state is in some doubt; see the notes after the results.", "values": {"r²SCAN_gap_without_the_coupling_eV": 6.55, "r²SCAN_gap_with_the_coupling_eV": 6.54, "valence_top_at": "Γ", "conduction_bottom_at": "Γ", "valence_split_off_energy_eV": 0.034, "valence_spin_splitting_meV": 0, "valence_spin_splitting_coefficient_α_eV_Å": 0, "conduction_spin_splitting_meV": 0, "conduction_spin_splitting_coefficient_α_eV_Å": 0}, "structure": {"cell": {"a": 8.009}, "sites": [["Na", "4a", 0, 0, 0], ["As", "4b", 0.5, 0.5, 0.5], ["F", "24e", 0.2833, 0, 0]], "relaxed_in": "r²SCAN", "starting_structure": "a calculated one from the Materials Project"}, "ground_state": {"method": "r²SCAN", "program": "dft", "energy_above_hull_meV_per_atom": 10, "magnetic_order": "none"}, "notes_on_the_results": {"notes": ["Without the coupling, the valence edge at Γ is a threefold level. With it, the edge there is fourfold, counting spins, and a twofold level lies 34 meV lower, which is the split-off energy.", "Without the coupling, the conduction edge isn't a threefold level that lies clear of the other bands, so it gets no split-off energy.", "The remaining notes are on the crystal's structure and ground state.", "The crystal lies 10 meV per atom above another structure of this formula, one from the Materials Project in space group R-3."]}, "run_times": {"this_property": ["r²SCAN+SOC single point with band energies (8 atoms, 4×4×4 k-mesh, with a search for the band edges over many further k-points): 5 s on 16 vCPUs (AMD EPYC)."]}}